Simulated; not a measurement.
{"formula": "BaCaRh2Si2", "space_group": "P4mm", "property": "electric field gradients and quadrupole couplings", "method": {"name": "r²SCAN+rVV10", "program": "dft", "known_error": "These runs use the DFT code's usual PAW data, as the ground state did."}, "notes": ["The gradients are for atoms at rest. Vzz is the tensor's principal value of largest size. A coupling is the size of eQVzz/h, for the isotope's tabulated quadrupole moment Q (Stone, IAEA, INDC(NDS)-0833, 2021). A site's number counts its element's sites in the structure's order.", "The gradients are those of the magnetic state, whose order, uneven filling of the orbitals or slight distortion can give a site a gradient or an asymmetry that the structure's symmetry forbids. Where it makes a site's atoms differ, the largest is given. An NQR line leaves out the hyperfine field of that order, which would split it."], "caution": "Some of these results are doubtful; see the notes after them.", "values": {"sites": {"Ba": {"Vzz_1e21_V_per_m2": -10.2, "asymmetry": 0.0, "Vzz_axis": "along c", "isotope": "137Ba", "quadrupole_coupling_size_MHz": 58.3, "highest_NQR_line_MHz": 29.2}, "Ca": {"Vzz_1e21_V_per_m2": -0.77, "asymmetry": 0.0, "isotope": "43Ca", "quadrupole_coupling_size_MHz": 0.758, "highest_NQR_line_MHz": 0.162}, "Rh": {"Vzz_1e21_V_per_m2": 1.79, "asymmetry": 0.1}, "Si1": {"Vzz_1e21_V_per_m2": 0.17, "asymmetry": 0.0}, "Si2": {"Vzz_1e21_V_per_m2": 0.22, "asymmetry": 0.0}}}, "structure": {"cell": {"a": 4.074, "c": 8.543}, "sites": [["Ba", "1a", 0, 0, 0], ["Ca", "1b", 0.5, 0.5, 0.3808], ["Rh", "2c", 0.5, 0, 0.656], ["Si", "1a", 0, 0, 0.51], ["Si", "1b", 0.5, 0.5, 0.7982]], "relaxed_in": "r²SCAN+rVV10", "starting_structure": "a calculated one from the Open Quantum Materials Database"}, "ground_state": {"method": "r²SCAN+rVV10", "program": "dft", "energy_above_hull_meV_per_atom": 23, "magnetic_order": "ferromagnetic", "kind_of_order_is_decided_in_this_method": false}, "notes_on_the_results": {"notes": ["At Ca, Rh, Si1 and Si2, a coarser mesh of k-points may change the gradient by up to a quarter, or by 0.04 × 10²¹ V/m² where it is small.", "The remaining notes are on the crystal's structure and ground state.", "The magnetic order is undecided, since no order with opposed spins was tried. DFT often gives a metal weak moments that the real one lacks, so this one's may not be real."]}, "run_times": {"this_property": ["r²SCAN+rVV10 single point with electric field gradients (6 atoms, 2,744 k-points, spin-polarised): 8.1 min on 4 vCPUs (Intel Xeon).", "r²SCAN+rVV10 single point with electric field gradients on a coarser k-mesh as a check (6 atoms, 1,280 k-points, spin-polarised): 2.2 min on 4 vCPUs (Intel Xeon).", "Together these used 41 vCPU-minutes."]}}